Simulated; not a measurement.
{"formula": "K6Mn3Br14", "space_group": "P3", "property": "effective masses", "method": {"name": "r²SCAN+U+rVV10 without spin–orbit coupling or phonons, as the bare bands' conductivity masses, averaged over each edge's carriers at 300 K", "program": "The DFT code and BoltzTraP2 26.3.1", "known_error": "Our tests don't cover masses that fail their checks, or that are from a gap under 0.1 eV."}, "notes": ["Values are capped at 50 mₑ. A heavier mass is only rough, and the interpolation's noise can make it far too light.", "These masses can depend strongly on the U, and with the same U two codes differed by a quarter in one of our tests. Real carriers in such a crystal may hop as small polarons, which are left out.", "The remaining notes are on the crystal's structure and ground state.", "In our tests on five chlorides and bromides, the gap in r²SCAN with a U was up to 1.5 eV too narrow.", "r²SCAN+U+rVV10 can choose the wrong magnetic order, or give one to a crystal that really has none."], "caution": "Some of these results are doubtful; see the notes after them.", "values": {"electron_mass_mₑ": null, "hole_mass_mₑ": null}, "structure": {"cell": {"a": 11.341, "c": 6.83}, "sites": [["K", "3d", 0.045, 0.4801, 0], ["K", "3d", 0.284, 0.1967, 0.506], ["Mn", "1a", 0, 0, 0.0814], ["Mn", "1b", "1/3", "2/3", 0.5835], ["Mn", "1c", "2/3", "1/3", 0.7248], ["Br", "1a", 0, 0, 0.7178], ["Br", "1b", "1/3", "2/3", 0.2182], ["Br", "3d", 0.0707, 0.2325, 0.2155], ["Br", "3d", 0.1876, 0.7567, 0.7172], ["Br", "3d", 0.4595, 0.253, 0.9365], ["Br", "3d", 0.5335, 0.1266, 0.5168]], "relaxed_in": "r²SCAN+U+rVV10 (U = 1.7 eV on Mn)", "starting_structure": "a calculated one from the Alexandria database"}, "ground_state": {"method": "r²SCAN+U+rVV10", "program": "dft", "energy_above_hull_meV_per_atom": 53, "magnetic_order": "ferromagnetic", "kind_of_order_is_decided_in_this_method": false}, "notes_on_the_results": {"notes": ["Carrier masses, by BoltzTraP2 on the DFT code's bands in r²SCAN+U+rVV10 without spin–orbit coupling, whose gap is 0.07 eV. They are averaged over the carriers in all of a band edge's valleys at 300 K, with one relaxation time. Below, k is in the reciprocal axes of the conventional cell. The figures in these notes are only a guide, and aren't given as values.", "Electrons, whose edge lies at a point near k = (0.67, −0.33, 0.42): 75 mₑ in the ab plane and 66 along c, with a harmonic mean of 72. Their density-of-states mass, that of one band with both spins which would hold as many carriers as all their valleys do, is 11.2 mₑ. At the edge's own wavevector, the next band of its spin lies 0.04 eV higher. Among the states within 0.1 eV of the edge, that vertical distance falls to zero. The other spin's edge lies about 2.37 eV higher.", "Holes, whose edge lies at Γ: 4.28 mₑ in the ab plane and 1.05 along c, with a harmonic mean of 2.12. Their density-of-states mass, that of one band with both spins which would hold as many carriers as all their valleys do, is 1.28 mₑ. At the edge's own wavevector, the next band of its spin lies 0.16 eV lower. Among the states within 0.1 eV of the edge, that vertical distance falls to about 0.05 eV. The other spin's edge lies about 0.70 eV lower.", "With a gap under 0.1 eV the masses are unsure, since a slight error in the levels could close it, or change a light mass greatly.", "The remaining notes are on the crystal's structure and ground state.", "The magnetic order is undecided, since the lowest states are too close to rank with confidence.", "The Mn ions lie on a symmetry axis and, by a rough count from the net moment, may have their d level partly filled, and no run started from a Jahn–Teller distortion that alternates from ion to ion. So r²SCAN+U+rVV10 could have missed a gap that needs such a distortion, or an order of the orbitals or charges."]}, "run_times": {"this_property": ["r²SCAN+U+rVV10 single point with band energies, 6 runs (23 atoms, 162 k-points, spin-polarised): from 70 s (bands at 1 k-point) to 7.7 min (bands at 320 k-points) on 16 vCPUs, summing to 18 min.", "BoltzTraP2, band interpolation and Boltzmann transport (23 atoms, 8 bands, 163 irreducible k-points): 3 s on 4 vCPUs (Intel Xeon).", "Together these used 4.9 vCPU-hours."]}}